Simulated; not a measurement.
{"material": "amorphous Si₅₄Al₂₃Zr₂₃ oxynitride with 9% N", "family": "silicate glasses and oxynitrides", "design": {"base": "Si", "second": "Zr", "second_percent": 23, "third": "Al", "third_percent": 23, "fourth": null, "fourth_percent": 0, "nitrogen": 9}, "nominal_atomic_percent": {"Al": 8.2, "N": 5.79, "O": 58.54, "Si": 19.26, "Zr": 8.2}, "method": "One cell of this glass, which learned potentials quenched from the melt and DFT then relaxed. One cell's values scatter about the glass's. Springs kept the hot anions from pairing. So fast a quench leaves more disorder than a real glass has, and the composition may really crystallise or unmix. VASP then calculated the cells in r²SCAN+rVV10 at one k-point, without spin. A cell counts as relaxed if no force is over 0.15 eV/Å. A learned potential proposes how the ions follow a strain or a field, and directions in which it slides are pinned. That can leave one cell's modulus a fifth too high. The moduli are Voigt's averages, an upper bound. Neighbours are counted within 1.32 times the cation's usual distance to its three nearest anions, and their means are over the cations. The mean bond length averages each kind of bond's median. The formation energy is from the elements' crystals and molecules, whose runs had their own cutoff and k-meshes, with no correction. The electrons' responses are plain r²SCAN's. The spectrum is of independent electrons on a finer mesh, with the empty bands raised by HSE06's shift. Tauc's line is fitted where α is 30,000 to 200,000 per cm, and no gap is given where it ends well below the cells' lowest transitions. The index is at 633 nm, from ε∞ in a finite field, with that spectrum's dispersion.", "check_against_measurements": {"summary": "Against measurements on dense films and bulk glasses of oxides and oxynitrides, this method's mean error, and its root-mean-square error in a change, were: density 1% low and 5% (45 cases); Young's modulus 18% low and 21% (29 cases); index 1% high and 3% (34 cases); dielectric constant κ 3% low and 37% (76 cases); Tauc gap 13% low and 23% (31 cases, and 1 with no value). Over amorphous materials of all sorts, they were 1% high and 2% for 50 bond lengths, and 1% high and 13% for 53 coordination numbers. No formation energy or thermal conductivity was compared.", "properties": {"density": {"bar": "met", "least_change_taken_as_resolved": "12%"}, "Young's modulus": {"bar": "missed, with an error in a change of 21% (23% among films), against a bar of 11% and 64% for predicting no change", "least_change_taken_as_resolved": "26%"}, "refractive index": {"bar": "missed, with an error in a change of 4.1% among films, against a bar of 3.5% and 19% for predicting no change", "least_change_taken_as_resolved": "7%"}, "dielectric constant κ": {"bar": "missed, with an error in a change of 37% (45% among films), against a bar of 15% and 90% for predicting no change", "least_change_taken_as_resolved": "45%"}, "Tauc gap": {"bar": "missed, with an error in a change of 23%, against a bar of 9% and 39% for predicting no change", "least_change_taken_as_resolved": "26%"}, "mean bond length": {"bar": "missed, with an error in a change of 2.7% among films, against a bar of 2% and 22% for predicting no change", "least_change_taken_as_resolved": "4%"}, "mean coordination number": {"bar": "missed, with an error in a change of 13% (15% among films), against a bar of 10% and 69% for predicting no change", "least_change_taken_as_resolved": "17%"}}}, "atoms_in_the_cell": {"Al": 8, "N": 6, "O": 59, "Si": 20, "Zr": 8}, "density_g_per_cm3": 2.806, "youngs_modulus_gpa": 71.273, "mean_coordination": 4.333, "mean_bond_length_angstrom": 1.798, "formation_energy_ev_per_atom": -2.919, "bulk_modulus_gpa": 52.253, "shear_modulus_gpa": 28.001, "failures": [], "structure_from_the_learned_potential": {"cubic_cell_side_angstrom": 11.495, "positions_angstrom": {"Al": [[1.533, 3.449, 0.067], [5.77, 6.097, 5.32], [6.665, 1.972, 2.178], [2.424, 9.423, 10.946], [1.294, 4.856, 9.081], [5.858, 5.73, 9.436], [2.465, 0.593, 0.729], [11.494, 0.336, 11.259]], "N": [[3.415, 3.503, 0.053], [2.063, 5.479, 10.792], [8.791, 5.112, 7.316], [2.178, 4.572, 7.516], [9.454, 3.997, 4.64], [3.715, 5.929, 1.799]], "O": [[1.436, 10.778, 0.009], [0.96, 8.257, 7.148], [7.706, 9.595, 9.361], [2.577, 7.778, 5.12], [0.468, 3.486, 9.909], [5.951, 2.581, 0.704], [10.709, 9.934, 8.919], [3.362, 9.492, 7.049], [0.559, 3.989, 1.407], [5.3, 2.057, 9.752], [11.298, 4.658, 6.576], [7.243, 2.124, 6.995], [6.656, 4.818, 4.684], [0.203, 6.258, 9.265], [2.682, 0.348, 7.823], [1.4, 2.574, 5.8], [5.365, 1.27, 3.077], [4.026, 0.851, 11.383], [10.115, 2.761, 0.145], [3.517, 10.086, 9.732], [6.722, 6.939, 6.474], [8.539, 7.34, 2.129], [4.111, 5.521, 5.727], [5.566, 10.074, 0.2], [5.2, 11.132, 8.272], [3.653, 0.229, 4.792], [1.718, 4.95, 4.742], [5.025, 6.83, 3.833], [1.158, 1.668, 0.236], [9.564, 4.815, 1.72], [10.263, 2.361, 2.712], [8.778, 6.585, 4.941], [8.735, 1.298, 4.83], [7.651, 0.199, 10.736], [11.335, 6.777, 0.422], [4.834, 4.972, 8.16], [3.341, 8.921, 0.855], [10.755, 1.08, 9.774], [8.866, 0.176, 7.361], [6.601, 5.589, 1.991], [7.55, 7.685, 11.391], [9.84, 2.551, 6.794], [6.925, 7.027, 9.082], [3.271, 7.041, 7.639], [8.973, 5.297, 10.319], [2.851, 0.545, 2.368], [1.384, 8.22, 10.318], [7.95, 9.833, 1.358], [9.318, 3.141, 9.144], [4.874, 5.799, 10.843], [9.247, 7.778, 7.252], [7.935, 0.841, 1.783], [7.744, 3.07, 3.016], [9.948, 11.131, 0.251], [4.687, 10.227, 2.78], [5.828, 8.091, 1.77], [9.504, 7.762, 9.993], [6.939, 4.299, 9.158], [4.35, 2.623, 6.7]], "Si": [[5.289, 6.41, 2.241], [8.662, 1.498, 6.455], [4.749, 9.406, 1.412], [9.074, 2.569, 3.835], [1.261, 4.156, 6.1], [3.647, 10.596, 8.184], [4.168, 0.24, 3.254], [3.561, 5.49, 7.282], [3.584, 5.247, 0.166], [9.791, 4.105, 6.268], [8.386, 11.288, 0.719], [7.907, 8.059, 9.795], [8.551, 4.572, 8.94], [7.5, 8.314, 1.387], [10.539, 3.489, 1.569], [4.661, 2.411, 11.304], [10.519, 2.672, 10.082], [0.918, 6.745, 10.728], [2.495, 8.169, 6.716], [8.328, 6.65, 6.493]], "Zr": [[9.41, 6.405, 0.382], [10.855, 8.055, 8.336], [2.986, 6.219, 4.009], [2.944, 1.403, 6.174], [9.178, 11.052, 9.174], [5.626, 11.344, 10.207], [8.146, 5.286, 3.519], [5.784, 2.927, 7.961]]}}, "structure_relaxed_by_dft": {"cubic_cell_side_angstrom": 11.448, "positions_angstrom": {"Al": [[1.544, 3.445, 0.015], [5.713, 6.066, 5.277], [6.658, 1.97, 2.181], [2.458, 9.369, 10.898], [1.243, 4.837, 9.011], [5.82, 5.716, 9.368], [2.491, 0.608, 0.712], [0.045, 0.32, 11.187]], "N": [[3.432, 3.474, 0.01], [2.039, 5.429, 10.729], [8.715, 5.084, 7.299], [2.164, 4.539, 7.476], [9.439, 3.981, 4.635], [3.701, 5.896, 1.766]], "O": [[1.482, 10.734, 11.429], [0.936, 8.227, 7.107], [7.598, 9.595, 9.38], [2.552, 7.749, 5.063], [0.436, 3.468, 9.835], [5.968, 2.57, 0.7], [10.671, 9.9, 8.906], [3.344, 9.464, 6.984], [0.584, 3.973, 1.37], [5.327, 2.014, 9.695], [11.229, 4.664, 6.622], [7.201, 2.128, 6.927], [6.615, 4.782, 4.664], [0.171, 6.243, 9.233], [2.651, 0.331, 7.864], [1.315, 2.555, 5.774], [5.353, 1.302, 3.096], [4.052, 0.822, 11.329], [10.058, 2.748, 0.143], [3.579, 9.984, 9.684], [6.64, 6.898, 6.459], [8.522, 7.313, 2.146], [4.058, 5.472, 5.659], [5.587, 10.056, 0.241], [5.205, 11.089, 8.2], [3.622, 0.245, 4.804], [1.644, 4.941, 4.722], [4.984, 6.795, 3.801], [1.179, 1.666, 0.196], [9.545, 4.801, 1.724], [10.268, 2.349, 2.703], [8.715, 6.564, 4.939], [8.724, 1.281, 4.801], [7.679, 0.24, 10.717], [11.298, 6.767, 0.44], [4.816, 4.95, 8.088], [3.349, 8.883, 0.872], [10.719, 1.064, 9.723], [8.812, 0.157, 7.326], [6.591, 5.576, 1.96], [7.482, 7.635, 11.364], [9.801, 2.532, 6.782], [6.9, 7.007, 9.036], [3.251, 7.011, 7.571], [8.964, 5.273, 10.274], [2.854, 0.57, 2.359], [1.405, 8.179, 10.264], [7.975, 9.78, 1.331], [9.223, 3.088, 9.113], [4.835, 5.817, 10.765], [9.161, 7.764, 7.252], [7.923, 0.822, 1.83], [7.746, 3.074, 2.999], [9.963, 11.097, 0.28], [4.686, 10.203, 2.815], [5.812, 8.071, 1.795], [9.448, 7.78, 9.989], [6.879, 4.276, 9.146], [4.267, 2.598, 6.687]], "Si": [[5.267, 6.38, 2.215], [8.621, 1.484, 6.422], [4.747, 9.393, 1.439], [9.074, 2.555, 3.817], [1.218, 4.138, 6.085], [3.658, 10.536, 8.144], [4.155, 0.265, 3.269], [3.533, 5.456, 7.219], [3.571, 5.216, 0.139], [9.737, 4.092, 6.266], [8.401, 11.255, 0.743], [7.846, 8.049, 9.78], [8.485, 4.537, 8.92], [7.473, 8.282, 1.405], [10.52, 3.475, 1.554], [4.685, 2.38, 11.242], [10.452, 2.652, 10.032], [0.918, 6.716, 10.689], [2.473, 8.141, 6.655], [8.251, 6.625, 6.49]], "Zr": [[9.374, 6.386, 0.392], [10.799, 8.021, 8.306], [2.923, 6.181, 3.949], [2.849, 1.375, 6.188], [9.144, 11.024, 9.148], [5.67, 11.254, 10.137], [8.117, 5.261, 3.509], [5.736, 2.913, 7.908]]}}, "run_times": ["melt and quench on the learned potential PET-MAD-S 1.6 (with VASP's single points, to correct its pressure), 6 runs (98 to 104 atoms): 5,501 to 5,836 s each on 4 vCPUs (AMD EPYC).", "r²SCAN+rVV10 relaxation in VASP, 6 runs (98 to 104 atoms): 356 to 643 s each on 16 vCPUs (AMD EPYC, Intel Xeon).", "r²SCAN response to a field in VASP, 4 runs (98 to 101 atoms): 844 to 1,912 s each on 16 vCPUs (AMD EPYC, Intel Xeon).", "r²SCAN response to a field in VASP (again, by damped steps, as the Born charges had missed their sum rule), 2 runs (98 to 101 atoms): 1,842 to 2,922 s each on 16 vCPUs (AMD EPYC).", "r²SCAN+rVV10 force constants in VASP, 4 runs (98 to 101 atoms): 401 to 622 s each on 16 vCPUs (AMD EPYC, Intel Xeon).", "r²SCAN+rVV10 elastic constants in VASP, 6 runs (98 to 104 atoms): 624 to 1,229 s each on 16 vCPUs (AMD EPYC, Intel Xeon).", "HSE06 levels in VASP, 4 runs (98 to 101 atoms): 142 to 202 s each on 16 vCPUs (AMD EPYC, Intel Xeon).", "r²SCAN optical spectrum in VASP, 4 runs (98 to 101 atoms): 454 to 698 s each on 16 vCPUs (AMD EPYC, Intel Xeon)."]}